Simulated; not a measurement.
{"formula": "K3SbO3", "space_group": "P2_13", "property": "piezoelectric response", "method": {"name": "r²SCAN, from the Berry phases and stresses of strained cells, the Born charges and the vibrations at Γ, at 0 K", "program": "dft", "known_error": "In our tests of r²SCAN on three crystals like wurtzite, d₃₃ was 2 to 20% from the measured one, and a soft crystal's coefficients, or those whose electrons' and atoms' parts largely cancel, can be much further off."}, "notes": ["The coefficients are the independent ones of one domain, in Voigt's notation, with x along a and y in the plane of a and b. e is for a held strain, and d for a free crystal. Both change sign in the inverted crystal.", "The values leave out spin–orbit coupling.", "The remaining notes are on the crystal's structure and ground state.", "The gap in r²SCAN is typically 20 to 30% too narrow, by our tests."], "caution": "Some of these results are doubtful; see the notes after them.", "structure": {"cell": {"a": 8.36}, "sites": [["K", "4a", 0.0238, 0.0238, 0.0238], ["K", "4a", 0.284, 0.284, 0.284], ["K", "4a", 0.7893, 0.7893, 0.7893], ["Sb", "4a", 0.5141, 0.5141, 0.5141], ["O", "12b", 0.0054, 0.2138, 0.4416]], "relaxed_in": "r²SCAN", "starting_structure": "a measured one from the Crystallography Open Database"}, "values": {"largest_longitudinal_e_C_per_m2": 0.08, "largest_longitudinal_d_pC_per_N": 3.3, "largest_shear_d_pC_per_N": 5.7, "size_of_hydrostatic_d_pC_per_N": 0.0, "largest_longitudinal_g_mV_m_per_N": 52.7, "largest_thickness_coupling_k2_percent": 0.3, "largest_shear_thickness_coupling_k2_percent": 0.7, "largest_clamped_film_e31f_C_per_m2": 0.07, "largest_harvesting_figure_GPa": 0.09, "e_C_per_m2": {"e14": 0.07}, "d_pC_per_N": {"d14": 5.7}, "elastic_constants_GPa": {"C11": 33.5, "C12": 17.9, "C44": 12.6}}, "ground_state": {"method": "r²SCAN", "program": "dft", "energy_above_hull_meV_per_atom": 0, "magnetic_order": "none"}, "notes_on_the_results": {"notes": ["The longitudinal e is largest in size along [111], at +0.08 C/m². Of that, 0.00 comes from the electrons with the atoms held, and +0.08 from the atoms' shifts, to which the vibration at 143 cm⁻¹ (85% K and 10% Sb, by kinetic energy) gives +0.05.", "A plate's most nearly longitudinal thickness vibration has a coupling k² of up to 0.3%, with the plate's normal along [111]. Along it, the static permittivity with the cell held is 7.0, and the stiffness against stretching is 40 GPa. A shear thickness vibration's k² is up to 0.7%, with the normal along (x, y, z) = (0.71, 0.00, 0.71). Its motion is along (x, y, z) = (0.00, 1.00, 0.00), with an e of 0.07 C/m² in size and a stiffness at zero field of 12.6 GPa. The static permittivity along that normal is 7.0.", "In a film that its substrate holds in the plane, the transverse coefficient e₃₁,f, which is the charge on its faces for a stretch in the plane, is up to 0.07 C/m² in size, with the film's normal along (x, y, z) = (0.53, 0.53, 0.66). With that normal, e₃₁,f is −0.07 C/m² for a stretch along (x, y, z) = (0.71, −0.71, 0.00), against −0.06 for one across that. Of the −0.07, 0.00 comes from the electrons with the atoms held, and −0.07 from the atoms' shifts, to which the vibration at 143 cm⁻¹ (85% K and 10% Sb, by kinetic energy) gives −0.04. The harvesting figure e₃₁,f²/ε is up to 0.09 GPa, with the normal along (x, y, z) = (0.53, 0.53, 0.66), where the film's relative permittivity is 7.0.", "In size, the largest longitudinal d is 3.3 pC/N, along [111]. The largest voltage coefficient g of a plate with electrodes on its faces, which is d over the free crystal's permittivity, both along its normal, is 52.7 mV m/N, along [111]. The largest shear coefficient of any cut is 5.7 pC/N in size, with the field along [001], and the shear in the plane normal to the field. The crystal isn't polar, so an equal pressure on all sides gives no polarisation.", "No total e here reaches 0.1 C/m², and two programs' values can differ by 0.02 C/m², so e and the figures that follow from it are rough.", "The remaining notes are on the crystal's structure and ground state.", "An estimate puts this formula's other structure higher. It rests on a stored DFT result in the DFT code's r²SCAN+rVV10, shifted by a fit to the scale of the DFT code's r²SCAN. Only the shift depends on a structure that a learned potential relaxed."]}, "run_times": {"this_property": ["r²SCAN DFPT Γ-point phonons, permittivity and Born charges with their ground state (28 atoms, 3×3×3 k-mesh, further k-points of its own for the field's response): 77 s on 16 vCPUs (AMD EPYC).", "r²SCAN single point with Berry-phase polarisation, 3 runs (28 atoms, 3×3×3 k-mesh): 14 to 33 s each on 4 vCPUs (AMD EPYC), summing to 78 s.", "Together these used 26 vCPU-minutes."]}}